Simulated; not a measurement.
{"formula": "PbI2", "space_group": "P-3m1", "property": "effective masses", "method": {"name": "r²SCAN+rVV10 without spin–orbit coupling or phonons, as the bare bands' conductivity masses, averaged over each edge's carriers at 300 K", "program": "The DFT code and BoltzTraP2 26.3.1", "known_error": "Without spin–orbit coupling, masses in compounds of Tl, Pb, Bi, Po or At can be far off, and in our tests on two lead chalcogenides were about four times the measured ones or more."}, "notes": ["A carrier's mass is the harmonic mean over directions.", "The distance to the next band is the least at one k-point, among the states within 0.1 eV of the edge.", "Spin–orbit coupling on its heavy atoms can change the masses markedly.", "The remaining notes are on the crystal's structure and ground state.", "Without spin–orbit coupling, the gap in r²SCAN+rVV10 of a halide of Tl or Pb is typically about 10% too narrow.", "With spin–orbit coupling a gap in r²SCAN+rVV10 is usually too narrow, so it needn't be nearer the real one than the gap without."], "values": {"electron_mass_mₑ": 0.37, "electron_masses_by_direction_mₑ": {"in the ab plane": 0.27, "along c": 1.6}, "electron_density_of_states_mass_mₑ": 0.45, "effective_density_of_conduction_states_at_300_K_per_cm3": 7.6e+18, "conduction_bottom_at": "A", "distance_to_the_next_conduction_band_eV": 0.8, "hole_mass_mₑ": 1.1, "hole_masses_by_direction_mₑ": {"in the ab plane": 1.2, "along c": 0.88}, "hole_density_of_states_mass_mₑ": 1.1, "effective_density_of_valence_states_at_300_K_per_cm3": 3.1e+19, "valence_top_at": "A", "distance_to_the_next_valence_band_eV": 0.69}, "structure": {"cell": {"a": 4.56, "c": 7.053}, "sites": [["Pb", "1a", 0, 0, 0], ["I", "2d", "1/3", "2/3", 0.2667]], "relaxed_in": "r²SCAN+rVV10", "starting_structure": "a measured one from the Crystallography Open Database"}, "ground_state": {"method": "r²SCAN+rVV10", "program": "dft", "energy_above_hull_meV_per_atom": 0, "magnetic_order": "none"}, "run_times": {"this_property": ["r²SCAN+rVV10 single point with band energies, 6 runs (3 atoms, 100 k-points): from 7 s (bands at 54 k-points) to 12 s (bands at 320 k-points) on 4 vCPUs (AMD EPYC), summing to 59 s.", "BoltzTraP2, band interpolation and Boltzmann transport (3 atoms, 2 bands, 659 irreducible k-points): 33 s on 4 vCPUs (AMD EPYC).", "Together these used 6.1 vCPU-minutes."]}}